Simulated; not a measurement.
{"film": "amorphous In–Ga–Zn oxide (In:Ga:Zn = 2:2:1)", "defect": "one added H", "method": "Plane-wave PAW DFT in VASP 6.6.1, with the potentials In_d, Ga_d_GW, Zn, O and H, at 450 eV, in a periodic amorphous cell of about 72 metal atoms, made self-consistent at the one k-point (¼, ¼, ¼). Each run begins with a rough one in PBEsol, which in a charged cell gives a BRMIX warning, as it starts from neutral atoms. Every run is a single point at a structure that r²SCAN relaxed in our DFT code, in a cell that a learned potential had quenched. A defect's structure is a minimum from a search about one site. It needn't be the lowest there, nor its charge the stable one. The cell has one defect for about 100 O, and a uniform background cancels any charge. Its O are matched to the perfect film's by the least movement, which also names any vacant site, and a distance from the defect is from the nearest of that site and its H. r²SCAN and LAK are meta-GGAs, and HSE06 is a screened hybrid. A quadrupole coupling, as NMR sees it, is C_Q = eQV_zz/h, where V_zz is the largest principal value in size of the electric field gradient at the nucleus, with the atoms at rest and no spin. η is that tensor's asymmetry, from 0 to 1, and near 1 the sign of C_Q means little. Q is 2.85783 for ²H, −25.58 for ¹⁷O, 772 for ¹¹⁵In, 107 for ⁷¹Ga and 122 for ⁶⁷Zn, in mb (Pyykkö, Mol. Phys. 116, 1328, 2018), the last good to 8%. The cores are frozen, so their polarisation is left out. The atoms described are any H, any hydroxyl's O, the nearest metal to any H on metal and, where electrons are trapped, the nearby metal or pair of metals whose spheres gain most s electrons in r²SCAN. Beside an H, those must also match the metals that hold the electrons in our DFT code. If that leaves no O or no metal, the most changed one is added, which is that within 4 Å whose 1s level the defect moves most, up or down. In, Ga and Zn count as bonded to O within 2.65, 2.35 and 2.5 Å, and to H within 2.45, 2.2 and 2.25, and H to O within 1.3.", "film's_making": "The film is modelled by 8 cubic, periodic and stoichiometric cells of 168 atoms, with no surface and no hydrogen of their own. A learned potential cooled each from a melt, at 10 K/ps from 1,900 to 700 K, at no pressure. r²SCAN relaxed the cells to zero pressure, though a cube keeps a shear stress of about 1 GPa, and aged them: it put a vacancy (neutral, and +2) or a proton at each O, or a hydride beside each metal atom, relaxed, undid that and relaxed again, and kept any form that was over 0.04 eV lower with no O–O or metal–metal bond. A wider search can still find lower ones. A sputtered or ALD film isn't made so, and its structure may differ.", "known_errors": "Against PySCF's r²SCAN with all electrons in 11 small molecules, the gradients at In, Ga and Zn were on average 10 to 12% too small with the usual potentials, and 2 to 4% with semicore ones, which free the next s and p shells. With either they were about 4% too small at O, and 3% too large at H. In four cells of amorphous InGaZnO₄, semicore potentials raised In's by 10%, Ga's by 9% and Zn's by 4%. No value here is corrected for that. In five defects' cells with the usual potentials, a cutoff of 600 eV or four k-points moved an element's in r²SCAN by under 1% on average. No larger cell was tried, and no second code has repeated a film.", "lab_check": "Against seven measured couplings of Zn, Ga and O in crystalline oxides and hydroxides, r²SCAN's median miss was 20%, which misses our bar of 15%, LAK's 20% and HSE06's 18%. r²SCAN's were 20 to 26% too small at three Ga, 43% at the one Zn, and up to 17% too large at three O. With semicore potentials, which we tried afterwards, its median miss was 18%. We found none at In or H, or in a film.", "series": "Quadrupole couplings: added H atoms in amorphous In–Ga–Zn oxide (In:Ga:Zn = 2:2:1)", "cell": {"name": "cell 8, site 157", "atoms_with_no_defect": "In28 Ga28 Zn14 O98", "side_Å": 12.98, "film's_density_g/cm³": 5.88}, "charge": "+1", "hydrogen_is": "a hydroxyl", "atoms_within_4_Å_of_the_defect_or_described_below,_by_their_numbers_in_this_cell,_xyz_in_Å": "H 168: 0.00 0.00 0.00; O 127: 0.47 -0.45 0.75; O 158: -1.06 1.05 -1.09; Ga 46: -0.73 -0.21 2.27; Ga 44: 2.33 -0.26 0.57; O 70: -2.22 -0.81 1.37; O 129: -0.47 1.62 2.18; O 74: 2.57 -0.32 -1.27; In 17: -0.68 2.86 0.10; O 105: 0.32 -0.75 -2.90; In 6: -3.01 0.54 -0.17; Ga 32: -1.01 -1.91 -2.28; Ga 49: -0.63 0.99 -2.94; O 157: 1.41 2.82 0.30; O 147: 0.08 -3.09 -1.23; O 165: -2.49 -1.89 -1.16; O 72: 2.72 -2.11 0.70; O 159: 2.86 0.85 1.90; Zn 60: -2.20 -2.85 0.63; O 89: -0.60 -3.16 1.75; In 21: 1.49 2.33 2.44; O 125: -2.74 2.51 0.59; Ga 37: 2.48 0.79 -2.76; In 11: 2.36 -2.52 -1.73; O 83: 1.05 1.89 -3.22", "nuclei": [{"nucleus": "²H of atom 168", "is": "a hydroxyl's H", "neighbours_(and_how_many_O_each_metal_has)": "nearest O at 0.991 and 1.85 Å; its O has Ga at 1.88 Å (4 O), Ga at 1.96 Å (4 O)", "C_Q_MHz": {"r²SCAN": 0.217, "LAK": 0.216, "HSE06": 0.218}, "η": {"r²SCAN": 0.1, "LAK": 0.1, "HSE06": 0.1}}, {"nucleus": "¹⁷O of atom 127", "is": "a hydroxyl's O", "neighbours_(and_how_many_O_each_metal_has)": "Ga at 1.88 Å (4 O), Ga at 1.96 Å (4 O); H at 0.991 Å", "from_the_defect_Å": 0.99, "in_the_perfect_film": "Ga at 1.83 Å (4 O), Ga at 1.84 Å (4 O), In at 2.27 Å (6 O)", "moved_from_there_Å": 0.77, "in_the_perfect_film_in_r²SCAN": {"C_Q_MHz": 4.78, "η": 0.42}, "C_Q_MHz": {"r²SCAN": 6.73, "LAK": 6.6, "HSE06": 6.87}, "η": {"r²SCAN": 0.69, "LAK": 0.8, "HSE06": 0.66}}, {"nucleus": "⁷¹Ga of atom 46", "is": "the most changed metal within 4 Å", "neighbours": "O at 1.82, 1.83, 1.85 and 1.96 Å; nearest metal Zn at 2.89 Å", "from_the_defect_Å": 2.39, "in_the_perfect_film": "O at 1.84, 1.85, 1.85 and 1.87 Å; nearest metal Zn at 2.86 Å", "moved_from_there_Å": 0.18, "in_the_perfect_film_in_r²SCAN": {"C_Q_MHz": 6.3, "η": 0.87}, "C_Q_MHz": {"r²SCAN": 26.3, "LAK": 26.5, "HSE06": 27.3}, "η": {"r²SCAN": 0.34, "LAK": 0.34, "HSE06": 0.36}}], "other_atoms_within_4_Å": {"columns": "the atom (and its neighbours), its distance from the defect in Å, C_Q in MHz in the perfect film in r²SCAN, the same here in r²SCAN, LAK and HSE06, and η here in r²SCAN", "rows": ["O 158 (In2Ga) 1.85 4.91 3.53 3.29 3.74 0.76", "Ga 44 (4 O) 2.42 18.3 -21.9 -22.0 -23.0 0.16", "O 70 (InGaZn2) 2.73 3.01 3.31 3.15 3.44 0.53", "O 129 (In3Ga) 2.76 2.42 2.77 2.58 2.94 0.61", "O 74 (InGa2) 2.88 6.64 6.26 5.87 6.50 0.21", "In 17 (6 O) 2.94 -138 -141 -140 -148 0.76", "O 105 (Ga3) 3.01 4.49 4.31 4.12 4.41 0.42", "In 6 (5 O, was 6 O) 3.06 -173 164 162 173 0.57", "Ga 32 (4 O) 3.14 15.9 18.2 18.4 18.7 0.77", "Ga 49 (5 O) 3.16 5.9 8.9 8.9 9.2 0.27", "O 157 (In2Ga) 3.17 -4.13 -3.91 -3.62 -4.08 0.84", "O 147 (In2Ga2) 3.33 4.19 4.27 4.08 4.41 0.57", "O 165 (Ga2Zn, was InGa2Zn) 3.34 3.96 4.47 4.26 4.59 0.44", "O 72 (In2Ga2) 3.51 3.41 3.54 3.30 3.69 0.43", "O 159 (InGaZn) 3.54 6.09 5.61 5.18 5.85 0.87", "Zn 60 (5 O) 3.65 20.4 21.9 22.4 22.0 0.32", "O 89 (InZn2) 3.67 4.72 5.34 4.92 5.57 0.88", "In 21 (5 O) 3.69 193 197 196 207 0.85", "O 125 (In3Ga) 3.77 -2.96 -3.05 -2.87 -3.16 0.93", "Ga 37 (4 O) 3.79 12.2 11.8 11.8 12.4 0.81", "In 11 (6 O) 3.86 171 126 122 133 0.89", "O 83 (Ga3) 3.88 5.97 5.95 5.54 6.17 0.43"]}, "run_times": ["r²SCAN ground state, with core levels and field gradients, in VASP, 2 runs (168 to 169 atoms): 729 to 750 s each on 16 vCPUs (AMD EPYC, Intel Xeon).", "LAK ground state, with core levels and field gradients, in VASP (169 atoms): 999 s on 16 vCPUs (AMD EPYC).", "HSE06 ground state, with core levels and field gradients, in VASP (169 atoms): 4,211 s on 16 vCPUs (AMD EPYC)."]}